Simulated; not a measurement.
{"material": "amorphous Nb₀.₈Si₀.₂O₂.₄ on Si", "family": "amorphous insulators on silicon, germanium and other cubic channels", "design": {"channel": "Si", "host": "Nb", "guest": "Si", "share": 0.2, "nitrogen": 0}, "what": "band alignment of amorphous Nb₀.₈Si₀.₂O₂.₄ and Si(001), as the mean of 10 stacks", "method": "A stack is periodic, with two abrupt interfaces on Si(001), and has no native oxide, interlayer or hydrogen. No fixed charge is added. The insulator has just enough extra anions to take the electrons of the faces' cut bonds. The insulator was melted and quenched between the faces by the learned potential PET-MAD, with every mass set to 25 u, under restraints that keep the channel whole, its back bonds free of anions, the anions apart and the film unpolarised. Then r²SCAN relaxed it for up to about eight steps at one k-point, with the channel's inner planes held, and lined up the two sides by the potentials at their atoms. The insulator's edges are medians over 6 cells of the glass alone, which PET-MAD quenched and r²SCAN relaxed. They are from PBE0 with 1/ε∞ of exact exchange, in one snapshot of PET-MAD's zero-point and 300 K vibrations. The channel's edges are HSE06's at r²SCAN's lattice, with the valence edge raised as spin–orbit coupling raises r²SCAN's. The code is our DFT code, but for the channel's lattice and spin–orbit shift and the glass's ε∞, which are VASP's. VASP is version 6.6.1, in our patched build r9 for the channel, and our patched build r10 for the permittivity. Stacks and cells of the glass are tested by their structures, with limits of our own, and those that fail are left out of the means. A stack fails if no chain of bonds leads through its insulator, if it holds a molecule of N₂, or if it partly crystallised. A cell of the glass fails for either of the last two reasons, and also counts as partly crystallised if neighbouring cations' bond-order vectors q₆ overlap by over 0.5 on average. One with a bond between two anions is also run in r²SCAN on 2×2×2 k-points, and fails unless it has a gap of at least 0.5 eV there. Any that fail several tests are counted under only one. The method's own check against measurements was made without these tests. In 3 of the 6 cells of the glass that count, the conduction edge passes over a different number of empty levels in the snapshot than at rest, so its shift with the vibrations is partly a change of level. PET-MAD gives forces in two ways, as the gradient of its energy and by a quicker direct prediction, which needn't agree with it. The glass alone was quenched with the gradient. The stacks, and the glasses in the method's own check against measurements, were quenched with the direct forces. On average, the middles of the stacks' films are 81% as dense as the glass. The optical permittivity is from r²SCAN in VASP.", "check_against_measurements": {"summary": "This method failed its check, against internal photoemission from one group on 12 channels and photoemission from seven groups on silicon. Between channels, a change in the insulator's conduction edge over the channel's valence edge was 0.68 eV off (root mean square), where 0.5 was allowed and predicting no change gives 0.70. A change of insulator was 0.69 eV off for electrons, against 0.64, and 0.87 for holes, against 0.92. Without silica, both were about twice as far off as predicting no change. Against internal photoemission, the conduction edges of insulators other than silica lay 0.5 eV too low on silicon, on average, and 0.5 eV too high on germanium. Barriers for holes were 0.7 eV too high on average, and Al₂O₃'s and HfO₂'s on silicon 0.9 to 2.3 eV too high. Nine of the alloy channels weren't compared, SiGe among them. The channel's gap, which the barrier for electrons subtracts, is unchecked, as are the density, the permittivity and the bonds.", "properties": {}}, "caveats": ["The potential feels no long-range field, and it sets where the ions near the interface end up, and so the interface's dipole. Melting eight pairs again in r²SCAN moved their mean barriers by up to 0.7 eV, and the standard errors leave that out.", "A stack has a gap if r²SCAN gives it over 0.3 eV at its one k-point. The others are averaged in, and the mean is unsound if they are the majority.", "By our own rule, a cell is partly crystallised if its cations' strongest Bragg peak is over half a perfect crystal's. Glassy ones have 0.15 to 0.4 of it, and some lie between.", "The hybrid's gaps of these glasses can miss those of real films by about 2 eV either way. Silica's is 9.9 eV against a measured 8.9 (Afanas'ev and Stesmans, 2000)."], "percent_of_stacks_with_a_gap": 10.0, "channel_gap_ev": 1.117, "values": {"electron_barrier_ev": null, "hole_barrier_ev": null, "insulator_gap_ev": 5.316, "density_g_cm3": 3.516, "optical_permittivity": 3.678}, "standard_errors_of_sampling": {"electron_barrier_ev": 0.084, "hole_barrier_ev": 0.071, "insulator_gap_ev": 0.104, "density_g_cm3": 0.042, "optical_permittivity": 0.057}, "standard_deviation_between_stacks_ev": 0.123, "with_the_glass_edges_from": {"r2scan": {"electron_barrier_ev": null, "hole_barrier_ev": null}, "hse06": {"electron_barrier_ev": null, "hole_barrier_ev": null}, "dielectric_dependent_pbe0_at_rest": {"electron_barrier_ev": null, "hole_barrier_ev": null}}, "tests_of_the_structures": {"stacks": {"calculated": 10, "passed": 10}, "cells_of_the_glass": {"calculated": 6, "passed": 6}}, "definitions": "The barrier for holes is the channel's valence edge less the insulator's, and that for electrons is the insulator's conduction edge less the channel's. By our own rule, the glass's valence edge passes over one filled level for every 20 anions, which in oxides usually puts it 0.2 to 0.7 eV under the highest, and with nitrogen can put it further. Its conduction edge passes over up to as many empty levels that are spread over fewer than ten atoms.", "notes_on_the_results": {"why_null": "Most of this design's stacks have no gap, so charge can cross their interfaces and pin the line-up. The mean barriers are left null, as are those of each stack with no gap."}, "run_times": ["r²SCAN and HSE06 on the channel's crystal in our DFT code (8 atoms): 26 s on 16 vCPUs (Intel Xeon).", "melt and quench of the insulator on the channel with PET-MAD, 10 runs (223 atoms): 582 to 1,445 s each on 16 vCPUs (AMD EPYC, Intel Xeon).", "r²SCAN relaxation of the stack in our DFT code, 10 runs (223 atoms): 152 to 342 s each on 16 vCPUs (AMD EPYC, Intel Xeon).", "melt, quench and vibrations of the glass with PET-MAD, on its energy's gradient, 6 runs (102 atoms): 3,851 to 4,042 s each on 4 vCPUs (AMD EPYC).", "r²SCAN relaxation of the glass in our DFT code, 6 runs (102 atoms): 176 to 1,251 s each on 16 vCPUs (AMD EPYC, Intel Xeon).", "levels of the glass in our DFT code, once with HSE06 and twice with dielectric-dependent PBE0, 6 runs (102 atoms): 224 to 452 s each on 16 vCPUs (AMD EPYC, Intel Xeon)."]}